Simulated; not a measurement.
{"formula": "YPd5Sn2", "space_group": "Immm", "property": "electric field gradients and quadrupole couplings", "method": {"name": "r²SCAN", "program": "our DFT code", "known_error": "In our tests on 74 crystals, 83 quadrupole couplings of various elements lay typically 10% from the measured ones, and within 25% four times in five, though small ones can be far off."}, "notes": ["The gradients are for atoms at rest. Vzz is the tensor's principal value of largest size. A coupling is the size of eQVzz/h, for the isotope's tabulated quadrupole moment Q (Stone, IAEA, INDC(NDS)-0833, 2021). A site's number counts its element's sites in the structure's order.", "Spin–orbit coupling is left out, which can move the gradients at and beside Sn. In our tests it moved some heavy elements' by next to nothing, and Bi's in Bi₂Se₃ by over half."], "caution": "Some of these results are doubtful; see the notes after them.", "structure": {"cell": {"a": 4.203, "b": 5.697, "c": 12.644}, "sites": [["Y", "2a", 0, 0, 0], ["Pd", "2d", 0.5, 0, 0.5], ["Pd", "8l", 0, 0.2412, 0.3859], ["Sn", "4j", 0.5, 0, 0.2867]], "relaxed_in": "r²SCAN", "starting_structure": "a calculated one from the Alexandria database"}, "values": {"sites": {"Y": {"Vzz_1e21_V_per_m2": 7.48, "asymmetry": 0.68}, "Pd1": {"Vzz_1e21_V_per_m2": 12.7, "asymmetry": 0.21, "Vzz_axis": "along b (towards a neighbouring Y)", "isotope": "105Pd", "quadrupole_coupling_size_MHz": 202, "highest_NQR_line_MHz": 60.2}, "Pd2": {"Vzz_1e21_V_per_m2": -7.31, "asymmetry": 0.18, "Vzz_axis": "at 35° to its shortest bond (to Sn)", "isotope": "105Pd", "quadrupole_coupling_size_MHz": 117, "highest_NQR_line_MHz": 34.7}, "Sn": {"Vzz_1e21_V_per_m2": -23.1, "asymmetry": 0.03}}}, "ground_state": {"method": "r²SCAN", "program": "our DFT code", "energy_above_hull_meV_per_atom": 54, "magnetic_order": "none"}, "notes_on_the_results": {"notes": ["By Löwdin's projections, Pd1's d orbitals hold 9.37 electrons, and dxy + dx²−y² − (dxz + dyz)/2 − dz² is +0.01, with z along the axis of Vzz; Pd2's d orbitals hold 9.37 electrons, and dxy + dx²−y² − (dxz + dyz)/2 − dz² is +0.04, with z along the axis of Vzz. These counts move charge from anions to cations, so they compare only between sites with like neighbours, and to about 0.03 electron. A positive imbalance makes Vzz more positive, but uneven p orbitals, which aren't counted, often outweigh it.", "The gradient at Pd1 and Pd2 is what is left of large parts that cancel. In our repeats of gradients over 0.3 × 10²¹ V/m² that passed our other checks, our DFT code's and VASP's sizes differed by over a quarter at 3 of 36 sites of Pd and 12 of 55 of Pt.", "At Y and Sn, a coarser mesh of k-points may change the gradient by up to a quarter, or by 0.04 × 10²¹ V/m² where it is small."]}, "run_times": {"this_property": ["Our DFT code, r²SCAN single point with electric field gradients, 2 runs (8 atoms): 19 s (1,280 k-points) and 34 s (2,560 k-points) on 16 vCPUs (Intel Xeon).", "Our DFT code, r²SCAN single point (8 atoms, 576 k-points): 59 s on 4 vCPUs (Intel Xeon).", "Together these used 18 vCPU-minutes."]}}